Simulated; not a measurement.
{"material": "amorphous Ge₄₄Si₁₆Se₄₀", "family": "infrared chalcogenide glasses", "design": {"base": "Ge", "second": "Si", "second_percent": 16, "third": "Se", "third_percent": 40, "fourth": null, "fourth_percent": 0}, "nominal_atomic_percent": {"Ge": 44.0, "Se": 40.0, "Si": 16.0}, "method": "One cell of this glass, which learned potentials quenched from the melt and DFT then relaxed. One cell's values scatter about the glass's. The melts were cooled under a load, which was chosen to bring six trial glasses near their measured densities. So fast a quench leaves more disorder than a real glass has, and the composition may really crystallise or unmix. VASP then calculated the cells in r²SCAN+rVV10 at one k-point, without spin. A cell counts as relaxed if no force is over 0.15 eV/Å. A learned potential proposes how the ions follow a strain or a field, and directions in which it slides are pinned. That can leave one cell's modulus a fifth too high. The moduli are Voigt's averages, an upper bound. Neighbours are counted within 0.4 Å of the sum of their covalent radii but not across four-membered rings, and their means are over the atoms. The mean bond length averages each kind of bond's median. The formation energy is from the elements' crystals and molecules, whose runs had their own cutoff and k-meshes, with no correction. The electrons' responses are plain r²SCAN's. The spectrum is of independent electrons on a finer mesh, with the empty bands raised by HSE06's shift. Tauc's line is fitted where α is 100,000 to 400,000 per cm. The index is at 1550 nm, from that spectrum alone. The index leaves out the defects' absorption, below the Tauc gap or under 0.25 eV in r²SCAN. A nearly gapless cell's index can be a fifth from the others'.", "check_against_measurements": {"summary": "Against measurements on chalcogenide films and glasses, this method's mean error, and its root-mean-square error in a change, were: density 3% low and 4% (32 cases, and 1 with no value); Young's modulus 14% low and 20% (32 cases); index 7% high and 11% (18 cases); dielectric constant κ 4% high and 24% (8 cases, and 2 with no value); Tauc gap 22% low and 29% (27 cases). Over amorphous materials of all sorts, they were 1% high and 2% for 50 bond lengths, and 1% high and 13% for 53 coordination numbers. Between like materials the Tauc gap did no better than predicting no change. There were too few cases to judge dielectric constant κ. No formation energy or thermal conductivity was compared.", "properties": {"density": {"bar": "met", "least_change_taken_as_resolved": "10%"}, "Young's modulus": {"bar": "missed, with an error in a change of 20%, against a bar of 13% and 44% for predicting no change", "least_change_taken_as_resolved": "22%"}, "refractive index": {"bar": "missed, with an error in a change of 11%, against a bar of 3.5% and 22% for predicting no change", "least_change_taken_as_resolved": "13%"}, "mean bond length": {"bar": "missed, with an error in a change of 2.7% among films, against a bar of 2% and 22% for predicting no change", "least_change_taken_as_resolved": "4%"}, "mean coordination number": {"bar": "missed, with an error in a change of 13% (15% among films), against a bar of 10% and 69% for predicting no change", "least_change_taken_as_resolved": "17%"}}, "failed": {"Tauc gap, between like materials": "an error in a change of 29%, against a bar of 9% and 24% for predicting no change"}}, "atoms_in_the_cell": {"Ge": 44, "Se": 40, "Si": 16}, "density_g_per_cm3": 4.224, "youngs_modulus_gpa": 34.376, "mean_coordination": 3.22, "mean_bond_length_angstrom": 2.429, "formation_energy_ev_per_atom": -0.101, "bulk_modulus_gpa": 20.684, "shear_modulus_gpa": 14.054, "failures": [], "structure_from_the_learned_potential": {"cubic_cell_side_angstrom": 13.878, "positions_angstrom": {"Ge": [[1.971, 8.433, 11.031], [5.318, 3.853, 0.281], [7.39, 2.102, 3.998], [4.418, 0.253, 5.409], [5.39, 6.22, 13.086], [3.738, 4.494, 3.76], [4.545, 1.853, 7.447], [3.057, 1.966, 11.451], [2.722, 11.961, 12.782], [0.088, 10.76, 2.513], [5.566, 13.254, 1.817], [13.335, 3.734, 2.833], [4.212, 1.042, 3.023], [0.435, 0.938, 4.593], [10.899, 13.837, 2.676], [7.013, 0.255, 13.856], [2.15, 12.091, 2.798], [7.783, 12.599, 11.989], [12.821, 11.51, 11.574], [12.497, 1.866, 10.806], [12.074, 1.832, 4.018], [9.369, 0.854, 0.874], [0.913, 10.283, 12.274], [10.526, 8.045, 13.094], [0.152, 6.273, 12.851], [2.958, 12.171, 5.118], [12.665, 12.636, 1.426], [5.972, 9.88, 4.101], [12.494, 7.338, 0.54], [5.452, 3.112, 2.676], [0.283, 9.213, 0.556], [0.734, 3.924, 13.039], [12.212, 5.95, 2.611], [12.68, 11.607, 7.326], [13.617, 7.347, 10.676], [12.987, 9.514, 4.586], [10.659, 2.982, 0.579], [9.67, 11.811, 3.589], [1.82, 0.609, 2.529], [1.544, 0.232, 12.511], [7.026, 12.0, 3.476], [1.359, 4.131, 4.415], [13.135, 2.637, 0.646], [10.133, 4.717, 2.285]], "Se": [[4.837, 6.204, 5.027], [3.319, 11.028, 8.59], [10.047, 6.901, 9.539], [4.984, 8.856, 11.24], [10.904, 6.904, 6.12], [8.243, 5.901, 1.454], [6.681, 6.904, 8.496], [9.366, 0.781, 6.311], [12.445, 1.955, 8.364], [6.346, 2.241, 12.723], [3.855, 11.486, 1.074], [5.795, 8.452, 2.169], [11.005, 10.711, 5.484], [4.109, 5.407, 11.031], [0.579, 12.689, 5.671], [6.367, 0.662, 8.755], [13.869, 13.513, 10.63], [11.393, 10.401, 9.958], [0.141, 9.615, 6.772], [0.725, 6.157, 5.555], [7.55, 8.908, 5.648], [10.191, 13.745, 12.617], [1.386, 2.48, 6.126], [7.081, 10.771, 8.902], [7.711, 10.73, 13.645], [7.437, 5.932, 11.738], [6.45, 12.872, 5.615], [10.215, 9.776, 2.354], [0.846, 3.178, 10.775], [2.086, 7.644, 13.499], [4.8, 12.444, 11.519], [9.083, 4.066, 4.417], [2.428, 8.78, 3.753], [6.437, 3.093, 6.158], [3.087, 5.84, 1.878], [3.069, 7.329, 8.167], [8.906, 3.358, 9.004], [10.556, 4.407, 12.548], [2.901, 2.994, 13.771], [13.675, 5.894, 8.812]], "Si": [[12.677, 7.041, 4.679], [9.873, 10.186, 0.112], [7.826, 1.897, 7.621], [11.526, 5.86, 8.103], [6.372, 8.987, 7.597], [4.759, 7.104, 9.712], [0.303, 0.504, 0.695], [10.546, 2.661, 5.702], [4.127, 7.349, 3.197], [10.907, 3.563, 7.868], [11.366, 11.942, 13.418], [4.027, 9.222, 7.353], [9.093, 6.101, 13.213], [5.078, 10.763, 9.997], [11.411, 8.217, 10.831], [3.756, 9.934, 5.177]]}}, "structure_relaxed_by_dft": {"cubic_cell_side_angstrom": 13.881, "positions_angstrom": {"Ge": [[1.919, 8.531, 10.907], [5.328, 3.839, 0.261], [7.432, 1.753, 4.142], [4.331, 0.265, 5.282], [5.462, 6.212, 13.095], [3.774, 4.47, 3.612], [4.549, 1.777, 7.398], [3.06, 1.893, 11.534], [2.575, 11.901, 12.81], [13.856, 10.745, 2.532], [5.329, 13.235, 1.694], [13.323, 3.693, 2.782], [4.056, 1.06, 2.922], [0.418, 0.902, 4.66], [10.747, 13.83, 2.786], [6.895, 0.222, 13.81], [2.015, 12.074, 2.798], [7.789, 12.516, 12.011], [12.73, 11.527, 11.613], [12.543, 1.951, 10.828], [12.059, 1.82, 4.015], [9.262, 0.852, 0.914], [0.783, 10.237, 12.263], [10.552, 8.069, 13.197], [0.204, 6.25, 12.871], [2.944, 12.147, 5.056], [12.532, 12.661, 1.503], [5.911, 10.018, 4.048], [12.552, 7.28, 0.577], [5.515, 3.002, 2.657], [0.256, 9.2, 0.58], [0.753, 3.889, 13.027], [12.2, 5.93, 2.651], [13.052, 11.344, 7.45], [13.611, 7.324, 10.727], [13.142, 9.489, 4.657], [10.573, 2.997, 0.628], [9.497, 11.871, 3.975], [1.688, 0.581, 2.519], [1.477, 0.189, 12.568], [6.99, 12.039, 3.117], [1.395, 4.154, 4.276], [13.05, 2.626, 0.583], [10.101, 4.717, 2.358]], "Se": [[4.888, 6.178, 4.897], [3.271, 10.98, 8.565], [10.076, 6.853, 9.635], [5.024, 8.836, 11.245], [10.97, 7.025, 6.188], [8.23, 5.896, 1.467], [6.75, 6.954, 8.445], [9.386, 0.871, 6.293], [12.414, 1.956, 8.371], [6.277, 2.212, 12.641], [3.696, 11.421, 1.071], [5.854, 8.535, 2.14], [11.394, 10.781, 5.679], [4.219, 5.371, 11.016], [0.913, 12.935, 6.166], [6.424, 0.668, 8.764], [13.811, 13.528, 10.675], [11.396, 10.352, 9.953], [0.568, 9.464, 6.687], [0.785, 6.13, 5.504], [7.533, 9.082, 5.604], [10.099, 13.73, 12.656], [1.454, 2.548, 6.028], [7.013, 10.843, 8.847], [7.712, 10.63, 13.654], [7.501, 5.868, 11.738], [6.547, 13.231, 5.24], [10.198, 9.884, 2.549], [0.925, 3.189, 10.735], [2.141, 7.728, 13.387], [4.654, 12.406, 11.537], [9.081, 4.145, 4.47], [2.461, 8.762, 3.645], [6.402, 3.055, 6.126], [3.155, 5.875, 1.737], [3.135, 7.244, 8.149], [8.918, 3.461, 8.96], [10.673, 4.492, 12.637], [2.888, 2.966, 13.843], [13.698, 5.932, 8.797]], "Si": [[12.729, 7.052, 4.702], [9.863, 10.172, 0.303], [7.831, 1.959, 7.632], [11.549, 5.901, 8.129], [6.358, 9.03, 7.553], [4.839, 7.09, 9.699], [0.166, 0.476, 0.693], [10.56, 2.773, 5.664], [4.191, 7.363, 3.091], [10.94, 3.609, 7.843], [11.288, 11.932, 13.487], [4.004, 9.175, 7.331], [9.12, 6.119, 13.24], [5.034, 10.734, 9.994], [11.414, 8.212, 10.91], [3.707, 9.903, 5.151]]}}, "run_times": ["melt and quench on a learned NEP in LAMMPS, and an anneal on PET-MAD-S 1.6, 6 runs (100 atoms): 1,287 to 1,523 s each on 4 vCPUs (AMD EPYC).", "r²SCAN+rVV10 relaxation in VASP, 6 runs (100 atoms): 479 to 1,240 s each on 16 vCPUs (AMD EPYC).", "r²SCAN response to a field in VASP, 4 runs (100 atoms): 2,576 to 3,291 s each on 16 vCPUs (AMD EPYC).", "r²SCAN+rVV10 force constants in VASP, 4 runs (100 atoms): 429 to 514 s each on 16 vCPUs (AMD EPYC, Intel Xeon).", "r²SCAN+rVV10 elastic constants in VASP, 6 runs (100 atoms): 554 to 1,421 s each on 16 vCPUs (AMD EPYC, Intel Xeon).", "HSE06 levels in VASP, 4 runs (100 atoms): 154 to 161 s each on 16 vCPUs (AMD EPYC).", "r²SCAN optical spectrum in VASP, 4 runs (100 atoms): 303 to 621 s each on 16 vCPUs (AMD EPYC, Intel Xeon)."]}